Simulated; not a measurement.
{"formula": "Ti2Cu3", "space_group": "P4/nmm", "property": "electric field gradients and quadrupole couplings", "method": {"name": "r²SCAN", "program": "dft", "known_error": "In our tests on 74 crystals, none a known magnet or with a U, 83 quadrupole couplings lay typically 10% from the measured ones, but small ones can be far off, and in four salts with nearly degenerate d orbitals Fe's Mössbauer splittings were mostly 1.6 to 3 times too large."}, "notes": ["The gradients are for atoms at rest. Vzz is the tensor's principal value of largest size. A coupling is the size of eQVzz/h, for the isotope's tabulated quadrupole moment Q (Stone, IAEA, INDC(NDS)-0833, 2021). A site's number counts its element's sites in the structure's order.", "The gradients are those of the magnetic state, whose order, uneven filling of the orbitals or slight distortion can give a site a gradient or an asymmetry that the structure's symmetry forbids. Where it makes a site's atoms differ, the largest is given. An NQR line leaves out the hyperfine field of that order, which would split it.", "The remaining notes are on the crystal's structure and ground state.", "r²SCAN can give a metal moments that are too large, or that the real one lacks, and can choose the wrong order."], "caution": "Some of these results are doubtful; see the notes after them.", "structure": {"origin_choice": 2, "cell": {"a": 3.119, "c": 13.92}, "sites": [["Ti", "2c", 0.25, 0.25, 0.0609], ["Ti", "2c", 0.25, 0.25, 0.6459], ["Cu", "2c", 0.25, 0.25, 0.2549], ["Cu", "2c", 0.25, 0.25, 0.4556], ["Cu", "2c", 0.25, 0.25, 0.8357]], "relaxed_in": "r²SCAN", "starting_structure": "a measured one from the Crystallography Open Database"}, "values": {"sites": {"Ti1": {"Vzz_1e21_V_per_m2": 2.51, "asymmetry": 0.0, "isotope": "49Ti", "quadrupole_coupling_size_MHz": 15.0, "highest_NQR_line_MHz": 3.21}, "Ti2": {"Vzz_1e21_V_per_m2": 2.39, "asymmetry": 0.0, "isotope": "49Ti", "quadrupole_coupling_size_MHz": 14.3, "highest_NQR_line_MHz": 3.06}, "Cu1": {"Vzz_1e21_V_per_m2": 1.23, "asymmetry": 0.0, "Vzz_axis": "along c (along its bonds to Cu and Ti)", "isotope": "63Cu", "quadrupole_coupling_size_MHz": 6.57, "highest_NQR_line_MHz": 3.28}, "Cu2": {"Vzz_1e21_V_per_m2": 0.87, "asymmetry": 0.0, "Vzz_axis": "along c (along its bonds to Cu and Ti)", "isotope": "63Cu", "quadrupole_coupling_size_MHz": 4.65, "highest_NQR_line_MHz": 2.32}, "Cu3": {"Vzz_1e21_V_per_m2": -1.0, "asymmetry": 0.0, "Vzz_axis": "along c (towards a neighbouring Ti)", "isotope": "63Cu", "quadrupole_coupling_size_MHz": 5.33, "highest_NQR_line_MHz": 2.67}}}, "ground_state": {"method": "r²SCAN", "program": "dft", "energy_above_hull_meV_per_atom": 2, "magnetic_order": "antiferromagnetic"}, "notes_on_the_results": {"notes": ["By Löwdin's projections, Cu1's d orbitals hold 9.68 electrons, and dxy + dx²−y² − (dxz + dyz)/2 − dz² is +0.03, with z along the axis of Vzz; Cu2's d orbitals hold 9.68 electrons, and dxy + dx²−y² − (dxz + dyz)/2 − dz² is +0.04, with z along the axis of Vzz; Cu3's d orbitals hold 9.68 electrons, and dxy + dx²−y² − (dxz + dyz)/2 − dz² is +0.04, with z along the axis of Vzz. These counts move charge from anions to cations, so they compare only between sites with like neighbours, and to about 0.03 electron. A positive imbalance makes Vzz more positive, but uneven p orbitals, which aren't counted, often outweigh it.", "At Ti1 and Ti2, a coarser mesh of k-points may change the gradient by up to a quarter, or by 0.04 × 10²¹ V/m² where it is small.", "The remaining notes are on the crystal's structure and ground state.", "Learned potentials relaxed some other structures of this formula and put them higher, and DFT didn't calculate them, so one may still be lower."]}, "run_times": {"this_property": ["r²SCAN single point with electric field gradients, 2 runs (20 atoms, spin-polarised): 33 s (324 k-points) and 62 s (800 k-points) on 16 vCPUs (AMD EPYC).", "r²SCAN single point (20 atoms, 338 k-points, spin-polarised): 53 s on 16 vCPUs (AMD EPYC).", "Together these used 39 vCPU-minutes."]}}